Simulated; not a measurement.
{"material": "Zr₅Si₃ on GaAs(110)", "family": "semiconductors under one contact", "design": {"semiconductor": "GaAs", "face": "(110)", "contact": "Zr5Si3"}, "name": "Zr₅Si₃ on GaAs(110)", "semiconductor": "GaAs", "semiconductor_face": "(110)", "contact": "Zr5Si3", "contact_structure": "Mn₅Si₃ type", "contact_space_group": "P6_3/mcm", "spin": "none, so any magnetic order is left out", "terminating_element": null, "segregated_element": null, "method": "Periodic cells of alternating semiconductor and contact, each with two interfaces and its own orientation of the contact, which takes the strain. The learned potential PET-MAD chose each cell's endings and arrangement. Our DFT code then relaxed all but the semiconductor's middle in r²SCAN (PAW, 480 eV). A barrier joins r²SCAN's Fermi level to the bulk's HSE06 band edges through the electrostatic potential in that middle, with spin–orbit coupling in the valence edge. It and the interface energy are means of the cell's two interfaces. The interface energy is against the bulk semiconductor and the strained contact, whose strain energy is the learned potential's, at the chemical potentials given, and against the pure element for any added atoms. A relaxation has settled once its forces are under 0.12 eV/Å and the next step promises under 0.03 eV, or once they are under 0.35 eV/Å and two steps have gained under 0.03 eV.", "check_against_measurements": {"summary": "The calculated electron barriers were compared with 84 published values, for cleanly laid metals and a few silicides on 16 semiconductors, and their difference between two semiconductors under one contact was 0.42 eV off (root mean square), or 0.38 eV without two partly finished cases. Diamond, SiC, GaN and ZnO were then set aside, as their barriers had been 0.6 to 1.2 eV off in separate checks of changing the contact, and on the other eleven it was 0.30 eV off, against 0.58 eV for predicting none, with barriers that were 0.16 eV too low on average, and nearly 0.4 eV on ZnS, ZnTe and CdTe. The difference between two contacts on one III–V crystal was worse than predicting none, and so was that between two nitrides or other such compounds on Si or Ge. On Ge, counting a later comparison, six of the seven contacts that were calculated under 0.35 eV measure 0.49 to 0.60. The ordered alloys, InAs, GaSb, AlSb, AlP, BP, BAs, BeTe, CdSe, the polar faces of CdS, compound contacts on any of these but Si and Ge, hole barriers, interface energies and the effect of changing the face are unchecked.", "properties": {"electron barrier": {"bar": "missed, with an error in a change of 0.42 eV, against a bar of 0.40 and 1.50 for predicting no change, once two partly finished cases are counted", "least_change_taken_as_resolved": "0.45 eV"}}, "failed": {"a barrier's change between two contacts on one III–V crystal": "an error in a change of 0.22 eV, against a bar of 0.40 and 0.17 for predicting no change", "a barrier's change between two nitrides or other such compounds on Si or Ge": "an error in a change of 0.36 eV, against a bar of 0.40 and 0.26 for predicting no change"}}, "notes": ["with one cell, the barrier is that of the arrangement found, and another search could give a different one", "arsenic's chemical potential is against its layers as r²SCAN relaxed them, which lie much further apart than in grey arsenic", "every interface is clean and at 0 K; the search lets the outer 3 to 4 Å of each crystal mix, which for a reactive metal can take up most or all of the contact, as that may be only 11 Å thick", "the search is short and can miss the lowest arrangement, and the barriers have no image lowering or band bending", "the k-mesh is shifted to leave out the zone's centre, so states at a band's very edge aren't sampled; a negative barrier means that the Fermi level lies in the band, and its size is rough", "VASP supplied the band edges' small steps from the k-mesh to the true extrema, and the spin–orbit shift"], "caution": "Some of these results are doubtful; see the notes after them.", "electron_barrier_eV": 0.42, "hole_barrier_eV": 0.8, "hse06_band_gap_eV": 1.23, "interface_energy_J_per_m2": 0.02, "values_are": "means over the cells", "cells_without_a_result": 0, "barrier_standard_error_eV": 0.17, "barrier_standard_error_is": "from the difference between a cell's two interfaces", "chemical_potentials_against_the_elements_eV": {"Ga": -0.45, "As": -0.45, "Zr": -0.7, "Si": -1.17}, "cells": [{"contact_face": "(10-10)", "contact_strains_percent": [1.8, 0.3], "area_angstrom2": 45.5, "formula": "As27Ga23Si11Zr22", "electron_barrier_eV": 0.42, "hole_barrier_eV": 0.8, "interface_energy_J_per_m2": 0.02, "rough_electron_barriers_at_the_semiconductors_upper_and_lower_faces_from_the_field_in_its_middle_eV": [0.26, 0.59], "k_mesh": [6, 4, 1], "largest_force_eV_per_angstrom": 0.054, "relaxation_settled": true, "thickest_mixed_layer_angstrom": 0.3, "contact_atoms": 33, "contact_atoms_over_3.6_angstrom_from_the_semiconductors": 18, "structure_from_the_learned_potential": {"lattice_angstrom": [[0.0, 5.671, 0.0], [-8.019, 0.0, 0.0], [3.373, 2.349, 38.887]], "species": ["Si", "Si", "Zr", "Zr", "Zr", "Zr", "As", "Si", "Zr", "Zr", "As", "As", "Ga", "As", "As", "Ga", "Ga", "Ga", "As", "As", "Ga", "As", "Ga", "As", "Ga", "As", "Ga", "As", "Ga", "As", "Ga", "As", "Ga", "As", "Ga", "As", "Ga", "As", "Ga", "As", "Ga", "As", "Ga", "As", "Ga", "As", "Ga", "As", "As", "As", "Ga", "Ga", "Ga", "Ga", "As", "As", "As", "Ga", "Zr", "Zr", "As", "Zr", "Zr", "Zr", "Zr", "Si", "Si", "Si", "Si", "Zr", "Zr", "Zr", "Zr", "Si", "Zr", "Zr", "Si", "Zr", "Zr", "Zr", "Zr", "Si", "Si"], "cartesian_positions_angstrom": [[-6.242, 3.141, -15.378], [-1.418, 0.342, -15.38], [-3.831, 4.57, -15.028], [-3.836, 1.73, -14.978], [-0.861, 3.24, -14.44], [-6.794, 5.934, -14.43], [-2.963, 3.202, -12.736], [-4.71, 5.902, -12.749], [-5.644, 3.101, -12.576], [-2.015, 0.38, -12.494], [-7.861, 1.773, -12.458], [-7.799, 4.598, -12.109], [-4.117, 5.748, -10.167], [-5.978, 1.641, -10.056], [-2.016, 1.399, -9.97], [-7.945, 5.8, -9.804], [-2.044, 2.872, -8.01], [-5.963, 2.848, -7.968], [-4.025, 4.302, -8.116], [-7.991, 4.207, -7.98], [-4.01, 0.0, -6.015], [-6.015, 1.418, -6.015], [0.0, 0.0, -6.015], [-2.005, 1.418, -6.015], [-2.005, 2.835, -4.01], [-4.01, 4.253, -4.01], [-6.015, 2.835, -4.01], [0.0, 4.253, -4.01], [0.0, 0.0, -2.005], [-2.005, 1.418, -2.005], [-4.01, 0.0, -2.005], [-6.015, 1.418, -2.005], [-6.015, 2.835, 0.0], [0.0, 4.253, 0.0], [-2.005, 2.835, 0.0], [-4.01, 4.253, 0.0], [-4.01, 0.0, 2.005], [-6.015, 1.418, 2.005], [0.0, 0.0, 2.005], [-2.005, 1.418, 2.005], [-2.005, 2.835, 4.01], [-4.01, 4.253, 4.01], [-6.015, 2.835, 4.01], [0.0, 4.253, 4.01], [0.0, 0.0, 6.015], [-2.005, 1.418, 6.015], [-4.01, 0.0, 6.015], [-6.015, 1.418, 6.015], [-4.002, 4.27, 8.015], [-8.024, 4.229, 8.05], [-6.0, 2.847, 7.98], [-2.016, 2.842, 8.019], [-7.978, 5.754, 9.963], [-4.118, 5.711, 9.985], [-6.035, 1.536, 9.994], [-1.983, 1.519, 10.18], [-4.385, 4.094, 11.93], [-1.421, 2.709, 12.407], [-2.303, 5.583, 12.437], [-6.513, 2.668, 12.443], [-7.531, 5.466, 12.487], [-5.444, 5.533, 14.172], [-3.503, 2.666, 14.19], [-0.48, 4.075, 14.716], [-0.466, 1.251, 14.718], [-2.893, 5.532, 15.105], [-6.056, 2.652, 15.117], [-2.026, 2.663, 16.62], [-6.908, 5.493, 16.605], [-4.464, 4.087, 17.0], [-4.468, 1.253, 17.025], [-7.467, 2.662, 17.568], [-1.473, 5.503, 17.565], [-5.357, 2.674, 19.313], [-2.512, 2.669, 19.309], [-6.425, 5.498, 19.307], [-3.58, 5.498, 19.314], [-7.473, 2.668, 21.032], [-1.464, 5.499, 21.03], [-4.468, 1.253, 21.611], [-4.466, 4.089, 21.624], [-2.019, 2.669, 21.992], [-6.915, 5.492, 21.994]]}, "structure_relaxed_in_r2scan": {"lattice_angstrom": [[0.0, 5.671, 0.0], [-8.019, 0.0, 0.0], [3.396, 2.339, 38.88]], "species": ["Si", "Si", "Zr", "Zr", "Zr", "Zr", "As", "Si", "Zr", "Zr", "As", "As", "Ga", "As", "As", "Ga", "Ga", "Ga", "As", "As", "Ga", "As", "Ga", "As", "Ga", "As", "Ga", "As", "Ga", "As", "Ga", "As", "Ga", "As", "Ga", "As", "Ga", "As", "Ga", "As", "Ga", "As", "Ga", "As", "Ga", "As", "Ga", "As", "As", "As", "Ga", "Ga", "Ga", "Ga", "As", "As", "As", "Ga", "Zr", "Zr", "As", "Zr", "Zr", "Zr", "Zr", "Si", "Si", "Si", "Si", "Zr", "Zr", "Zr", "Zr", "Si", "Zr", "Zr", "Si", "Zr", "Zr", "Zr", "Zr", "Si", "Si"], "cartesian_positions_angstrom": [[-6.248, 3.128, -15.385], [-1.429, 0.348, -15.386], [-3.851, 4.564, -15.068], [-3.853, 1.731, -14.96], [-0.865, 3.216, -14.444], [-6.821, 5.936, -14.422], [-2.966, 3.248, -12.764], [-4.696, 5.86, -12.776], [-5.639, 3.107, -12.541], [-1.994, 0.337, -12.501], [-7.866, 1.782, -12.489], [-7.779, 4.578, -12.054], [-4.105, 5.721, -10.161], [-5.95, 1.634, -10.046], [-2.038, 1.425, -10.0], [-7.952, 5.855, -9.795], [-2.047, 2.866, -8.009], [-5.966, 2.862, -7.971], [-4.019, 4.306, -8.09], [-8.0, 4.223, -7.989], [-4.01, 0.0, -6.015], [-6.015, 1.418, -6.015], [0.0, 0.0, -6.015], [-2.005, 1.418, -6.015], [-2.005, 2.835, -4.01], [-4.01, 4.253, -4.01], [-6.015, 2.835, -4.01], [0.0, 4.253, -4.01], [0.0, 0.0, -2.005], [-2.005, 1.418, -2.005], [-4.01, 0.0, -2.005], [-6.015, 1.418, -2.005], [-6.015, 2.835, 0.0], [0.0, 4.253, 0.0], [-2.005, 2.835, 0.0], [-4.01, 4.253, 0.0], [-4.01, 0.0, 2.005], [-6.015, 1.418, 2.005], [0.0, 0.0, 2.005], [-2.005, 1.418, 2.005], [-2.005, 2.835, 4.01], [-4.01, 4.253, 4.01], [-6.015, 2.835, 4.01], [0.0, 4.253, 4.01], [0.0, 0.0, 6.015], [-2.005, 1.418, 6.015], [-4.01, 0.0, 6.015], [-6.015, 1.418, 6.015], [-4.011, 4.28, 8.017], [-8.044, 4.243, 8.043], [-6.016, 2.865, 7.984], [-2.029, 2.847, 8.014], [-8.013, 5.759, 9.978], [-4.124, 5.711, 10.007], [-6.052, 1.514, 9.972], [-2.008, 1.543, 10.166], [-4.355, 4.054, 11.915], [-1.353, 2.733, 12.38], [-2.332, 5.59, 12.452], [-6.451, 2.603, 12.45], [-7.543, 5.45, 12.485], [-5.421, 5.514, 14.142], [-3.492, 2.628, 14.166], [-0.467, 4.068, 14.714], [-0.454, 1.245, 14.696], [-2.866, 5.535, 15.136], [-6.048, 2.637, 15.147], [-2.015, 2.637, 16.596], [-6.887, 5.492, 16.59], [-4.446, 4.079, 16.998], [-4.456, 1.242, 17.022], [-7.463, 2.658, 17.583], [-1.444, 5.495, 17.585], [-5.332, 2.677, 19.311], [-2.486, 2.66, 19.296], [-6.407, 5.5, 19.297], [-3.566, 5.478, 19.305], [-7.46, 2.668, 21.027], [-1.437, 5.478, 21.017], [-4.448, 1.24, 21.597], [-4.448, 4.079, 21.62], [-2.019, 2.675, 21.984], [-6.891, 5.481, 21.994]]}}], "notes_on_the_results": {"notes": ["in cell 1 the two interfaces together are rich in the semiconductor's anions, as the search could choose among a face's endings and add atoms; a real contact with fewer to draw on could have another barrier", "the chemical potentials given are in the middle of the range that the two crystals allow; the search could add or remove atoms at those, as if from a reservoir, and the interface energy includes what that gained; had the two crystals been their only source, with pure elements left over, the same cells would give about 0.8 J/m², or less if those elements reacted in turn", "the calculated gap is 0.2 to 0.4 eV narrower than the measured one"]}, "run_times": ["structure search with the learned potential PET-MAD (83 atoms): 524 s on 16 vCPUs (AMD EPYC).", "r²SCAN relaxation in our DFT code (83 atoms): 110 s on 16 vCPUs (Intel Xeon).", "r²SCAN single point in our DFT code (83 atoms): 286 s on 16 vCPUs (AMD EPYC)."]}